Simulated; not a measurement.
{"formula": "Pt3V2S8", "space_group": "Pbam", "property": "electric field gradients and quadrupole couplings", "method": {"name": "r²SCAN", "program": "dft", "known_error": "In our tests on 74 crystals, 83 quadrupole couplings of various elements lay typically 10% from the measured ones, and within 25% four times in five, though small ones can be far off."}, "notes": ["The gradients are for atoms at rest. Vzz is the tensor's principal value of largest size. A coupling is the size of eQVzz/h, for the isotope's tabulated quadrupole moment Q (Stone, IAEA, INDC(NDS)-0833, 2021). A site's number counts its element's sites in the structure's order.", "Spin–orbit coupling is left out, which can move the gradients at and beside Pt. In our tests it moved some heavy elements' by next to nothing, and Bi's in Bi₂Se₃ by over half."], "caution": "Some of these results are doubtful; see the notes after them.", "structure": {"cell": {"a": 10.292, "b": 14.273, "c": 3.407}, "sites": [["Pt", "2a", 0, 0, 0], ["Pt", "4g", 0.1333, 0.2739, 0], ["V", "4h", 0.2033, 0.8736, 0.5], ["S", "4g", 0.0412, 0.8413, 0], ["S", "4g", 0.2252, 0.9925, 0], ["S", "4h", 0.0691, 0.3757, 0.5], ["S", "4h", 0.2383, 0.7112, 0.5]], "relaxed_in": "r²SCAN", "starting_structure": "a guess, made by putting other elements into another crystal's structure, and relaxing or resizing it with learned potentials"}, "values": {"sites": {"Pt1": {"Vzz_1e21_V_per_m2": null}, "Pt2": {"Vzz_1e21_V_per_m2": null}, "V": {"Vzz_1e21_V_per_m2": -3.98, "asymmetry": 0.92, "Vzz_axis": "at 45° to its shortest bond (to S)", "isotope": "51V", "quadrupole_coupling_size_MHz": 5.0, "highest_NQR_line_MHz": 0.974}, "S1": {"Vzz_1e21_V_per_m2": -4.55, "asymmetry": 0.92, "isotope": "33S", "quadrupole_coupling_size_MHz": 7.63, "highest_NQR_line_MHz": 4.32}, "S2": {"Vzz_1e21_V_per_m2": -5.34, "asymmetry": 0.99, "isotope": "33S", "quadrupole_coupling_size_MHz": 8.97, "highest_NQR_line_MHz": 5.16}, "S3": {"Vzz_1e21_V_per_m2": -5.49, "asymmetry": 0.92, "isotope": "33S", "quadrupole_coupling_size_MHz": 9.21, "highest_NQR_line_MHz": 5.21}, "S4": {"Vzz_1e21_V_per_m2": -5.28, "asymmetry": 0.9, "isotope": "33S", "quadrupole_coupling_size_MHz": 8.87, "highest_NQR_line_MHz": 4.99}}}, "ground_state": {"method": "r²SCAN", "program": "dft", "energy_above_hull_meV_per_atom": 50, "magnetic_order": "none"}, "notes_on_the_results": {"notes": ["In 10²¹ V/m², Vzz comes out as +15.3 (asymmetry 0.66) at Pt1 and −10.7 (asymmetry 0.60) at Pt2. That isn't given as a value, since it's what is left of large parts that cancel, on which our codes have disagreed.", "By Löwdin's projections, V's d orbitals hold 3.79 electrons, and dxy + dx²−y² − (dxz + dyz)/2 − dz² is −0.11, with z along the axis of Vzz. These counts move charge from anions to cations, so they compare only between sites with like neighbours, and to about 0.03 electron. A positive imbalance makes Vzz more positive, but uneven p orbitals, which aren't counted, often outweigh it.", "Where the asymmetry is near 1, Vzz's sign and axis say little.", "The remaining notes are on the crystal's structure and ground state.", "In r²SCAN, a gap as narrow as this crystal's is often half the real one, or less."]}, "run_times": {"this_property": ["r²SCAN single point with electric field gradients (26 atoms, 84 k-points): 17 s on 16 vCPUs (AMD EPYC).", "r²SCAN single point (26 atoms, 84 k-points): 45 s on 16 vCPUs (AMD EPYC).", "Together these used 17 vCPU-minutes."]}}